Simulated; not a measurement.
{"formula": "CrVO4", "space_group": "Imma", "property": "refractive index and optical absorption", "method": {"name": "r²SCAN+U by independent particles, moved to HSE06's gap, without excitons, local fields, phonons or spin–orbit coupling", "program": "dft", "known_error": "We have no test on magnets, and in our tests on 54 other crystals with direct gaps over 1.2 eV, it missed the refractive index measured below the gap by 3% on average."}, "notes": ["In a magnet one shift for all transitions is crude, and those within an ion's own shell, which colour many such crystals, are missing.", "The onsets share the error of HSE06's gap. In our tests on 44 magnetic insulators of 3d metals, HSE06 missed the measured gap, mostly an edge of absorption, by 0.7 eV on average, and was usually too wide.", "The remaining notes are on the crystal's structure and ground state.", "In our tests on oxides, the gap in r²SCAN with a U missed measured ones by 0.5 eV on average, and was about as often too wide as too narrow.", "r²SCAN+U can choose the wrong magnetic order, or give one to a crystal that really has none."], "values": {"refractive_index_at_long_wavelengths": 2.53, "electronic_permittivity": 6.38, "refractive_index_at_589_nm": 2.73, "refractive_index_at_589_nm_by_polarisation": {"along a": 2.81, "along b": 2.88, "along c": 2.49}, "birefringence_at_long_wavelengths": 0.298, "birefringence_at_589_nm": 0.389, "abbe_number": null, "onset_of_direct_absorption_at_1_per_μm_eV": 2.62, "onset_above_band_gap_eV": 0.47, "onset_of_direct_absorption_at_10_per_μm_eV": 2.93, "direct_absorption_at_589_nm_per_μm": 0, "efficiency_of_an_ideal_solar_cell_0.5_μm_thick_by_direct_absorption_percent": 8.5}, "structure": {"cell": {"a": 5.984, "b": 6.102, "c": 6.65}, "sites": [["Cr", "4c", 0.25, 0.25, 0.25], ["V", "4e", 0, 0.25, 0.7022], ["O", "8h", 0, 0.0412, 0.2312], ["O", "8i", 0.2246, 0.25, 0.549]], "relaxed_in": "r²SCAN+U (U = 1 eV on Cr and 1 eV on V)", "starting_structure": "a calculated one from the Alexandria database"}, "ground_state": {"method": "r²SCAN+U", "program": "dft", "energy_above_hull_meV_per_atom": 41, "magnetic_order": "antiferromagnetic"}, "notes_on_the_results": {"notes": ["Every transition is moved up by 1.10 eV, which makes the least direct gap 2.45 eV, as in HSE06. The band gap in HSE06 is 2.15 eV, and without phonons nothing is absorbed between the two.", "The transition across r²SCAN+U's least direct gap is forbidden or nearly so: its Kane energy 2|p|²/m is under 0.01 eV. The first transition at that point whose mean Kane energy is 1 eV or more lies 2.16 eV higher.", "Some polarisation reaches 1 per μm at 2.61 eV, and at 2.70 eV all of them do, a spread of 0.08 eV. By axis, it is first reached at 2.61 eV along a, 2.65 eV along b and 2.70 eV along c.", "Up to 9 eV, the mean ε₂, smoothed by 0.1 eV, has peaks of 5.1 at 3.7 eV, 8.3 at 5.1 eV and 6.5 at 6.5 eV.", "The mean index rises by 0.2677 from 656 to 486 nm, for an Abbe number of 6.5, which doesn't count, since the crystal absorbs at or near those wavelengths.", "Sunlight (AM1.5G) offers 11.5 mA/cm² above the band gap of 2.15 eV, of which a film 500 nm thick on a mirror, with no reflection at its front, absorbs 5.1 by direct transitions. With only the radiative loss of a perfect absorber with that gap, a film's efficiency would be 8.5%. With so indirect a gap a real film also absorbs with a phonon's help, as silicon does, and could be far more efficient.", "The remaining notes are on the crystal's structure and ground state.", "The crystal lies 41 meV per atom above another structure of this formula, a measured one (COD 1537316) in space group Cmcm."]}, "run_times": {"this_property": ["HSE06 single point with band energies (24 atoms, 36 k-points, bands at 7 k-points, spin-polarised): 43 s on 16 vCPUs (Intel Xeon).", "r²SCAN+U single point with independent-particle optics (24 atoms, 144 k-points, 36-point k-mesh for the optics, 201 bands, k·p interpolation between the k-points, spin-polarised): 98 s on 16 vCPUs (Intel Xeon).", "r²SCAN+U single point with independent-particle optics (24 atoms, 144 k-points, 1 k-point for the optics, 70 empty bands, spin-polarised): 60 s on 16 vCPUs (Intel Xeon).", "Together these used 54 vCPU-minutes."]}}